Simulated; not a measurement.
{"formula": "Cs3Bi2I6Cl3", "space_group": "P-3m1", "property": "relaxed structure and ground state", "method": {"name": "PBE+D3", "program": "dft", "in_general": "The crystal is relaxed with density functional theory in a plane-wave PAW code, using PBE+D3, with spin. That is PBE, a GGA functional, with the D3(BJ) correction for dispersion forces. DFT starts from a learned potential's guess (PET-MAD or PET-OMat) where that lies near the starting structure, and from the starting structure too where the guess goes far. A few collinear magnetic orders are tried wherever a moment survives, and the relaxation keeps the starting symmetry unless such an order lowers it. All this is at 0 K, for perfectly ordered crystals, without zero-point energy, spin–orbit coupling or a Hubbard U.", "caveats": ["Spin–orbit coupling, which is left out, may narrow this gap. In our tests on 266 insulators with bismuth, pooled over methods from PBE and r²SCAN to hybrids and G₀W₀, it took 0.45 eV off the gap in the median, and up to 1.7."]}, "values": {"volume_Å3_per_atom": 42.12, "density_g_per_cm3": 4.74, "formation_energy_eV_per_atom": -1.189, "band_gap_eV": 1.98, "least_direct_gap_eV": 2.01, "magnetic_order": "none"}, "structure": {"cell": {"a": 8.256, "c": 9.989}, "sites": [["Cs", "1a", 0, 0, 0], ["Cs", "2d", "1/3", "2/3", 0.3159], ["Bi", "2d", "1/3", "2/3", 0.8356], ["I", "6i", 0.1627, 0.8373, 0.6697], ["Cl", "3e", 0.5, 0, 0]], "relaxed_in": "PBE+D3", "starting_structure": "a calculated one, made by putting other elements into a structure from the Materials Project or the Crystallography Open Database and relaxing it with the learned potential PET-OMat", "before_relaxation": {"space_group": "P-3m1", "cell": {"a": 8.418, "c": 10.367}, "sites": [["Cs", "1a", 0, 0, 0], ["Cs", "2d", "1/3", "2/3", 0.3162], ["Bi", "2d", "1/3", "2/3", 0.8423], ["I", "6i", 0.1659, 0.8341, 0.679], ["Cl", "3e", 0.5, 0, 0]]}}, "notes_on_the_results": {"notes": ["Relaxed Cs₃Bi₂I₆Cl₃: space group P-3m1, 14 atoms in the primitive cell, 42.12 Å³ per atom, 4.74 g/cm³", "Neighbours: Cs1 has 6 I at 4.04 Å and 6 Cl at 4.13 Å [CsI₆Cl₆ cuboctahedron]. Cs2 has 3 Cl at 3.95 Å and 9 I (6 at 4.13 and 3 at 4.29 Å) [CsCl₃I₉ cuboctahedron]. Bi has 3 Cl at 2.89 Å and 3 I at 2.95 Å. I has 1 Bi at 2.95 Å and 4 Cs (1 at 4.04, 2 at 4.13 and 1 at 4.29 Å). Cl has 2 Bi at 2.89 Å (180° apart) and 4 Cs (2 at 3.95 and 2 at 4.13 Å).", "Formation energy: −1.189 eV per atom, from bcc Cs (space group Im-3m), rhombohedral Bi (space group R-3m), solid I₂ (space group Cmce) and Cl₂ molecules.", "Magnetism: no moments survive from a start with parallel spins.", "Band gap (PBE+D3): 1.98 eV, indirect, from a point near k = (0.11, 0.07, 0) to Γ. At their nearest, the two edges' k-points lie 0.14 Å⁻¹ apart. The least direct gap is 2.01 eV, at Γ. Spin–orbit coupling, which is left out, may narrow this gap. In our tests on 266 insulators with bismuth, pooled over methods from PBE and r²SCAN to hybrids and G₀W₀, it took 0.45 eV off the gap in the median, and up to 1.7. Here k is in the reciprocal axes of the conventional cell."]}, "run_times": {"this_calculation": ["The learned potential PET-MAD, first guess at the structure, which DFT may not use (14 atoms): 13 s on 4 vCPUs (Intel Xeon).", "PBE+D3 single point (14 atoms, 18 k-points, spin-polarised): 11 s on 4 vCPUs (AMD EPYC).", "PBE+D3 relaxation (14 atoms, 18 k-points, 7 steps): 18 s on 4 vCPUs (AMD EPYC).", "PBE+D3 relaxation (14 atoms, 100 k-points, 2 steps): 14 s on 16 vCPUs (Intel Xeon).", "PBE+D3 single point with band energies (14 atoms, 18 k-points, bands at 50 k-points): 12 s on 16 vCPUs (AMD EPYC).", "PBE+D3 single point with band energies, 2 runs (14 atoms, 18 k-points): 13 s (bands at 30 k-points) and 14 s (bands at 32 k-points) on 4 vCPUs (AMD EPYC).", "s-dftd3, D3 dispersion energies at several volumes (14 atoms): 1 s on 4 vCPUs (AMD EPYC).", "Together these used 12 vCPU-minutes."]}}